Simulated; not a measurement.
{"series": "RhF2* → RhF* + F*, on the clean faces of conductors", "what_changes": "the face", "about": "These values are gathered from the members' own records, and the series may have further members that aren't given here. A pair of members is compared in the methods that have both. The methods disagree on it if two put it in opposite orders, each by more than any stated margin, and it's otherwise too close to tell if one is within that margin. Signs are counted likewise. A percentage is null where the mean size is within the margin. Agreement between methods doesn't show that they're right.", "quantities": [{"quantity": "the reaction's energy, in eV", "methods_and_checks": ["Plane-wave PAW DFT. rev-vdW-DF2 made the structures and vibrations, from starts that learned potentials proposed, and r²SCAN+rVV10, optB88-vdW and RPBE are single points on those structures. optB88-vdW is close kin to rev-vdW-DF2, so their agreement shows little, and RPBE has no dispersion, so it binds large fragments too weakly. A star marks what is adsorbed. Each fragment is alone in its cell on a clean face, where a film that grows is crowded and rough. Energies are electronic, with no zero-point energy unless they say so. Against 9 binding energies of H, O and small molecules on Ru, Rh and Ir, derived from measurements, the mean absolute error was 0.33 eV (29% of the mean size) in rev-vdW-DF2, 0.49 (43%) in r²SCAN+rVV10, 0.33 (29%) in optB88-vdW and 0.29 (25%) in RPBE. In rev-vdW-DF2, all of them were too strong. RPBE's error is mostly that of NH₃ and two alkanes, which it binds too weakly or not at all. In rev-vdW-DF2, 7 differences between them of over 0.2 eV (0.61 on average) were 25% off, and 100% had the right sign. So rev-vdW-DF2 missed our pass mark (0.2 eV and 25%, with differences under 50% off and 85% right in sign). Trends between faces are barely tested. No measured case had a halogen, a precursor or a large ligand, or was on Mo or a compound. In all 26 whole reactions that were checked against tabulated enthalpies (of metal halides, carbonyls and RuO₄), all four methods put the way from the gaseous precursor to the film too far uphill, by a mean 1.6 to 1.9 eV a molecule (47% to 57% of the mean size). Their spread doesn't show this error, and how it's shared among the steps is unknown."], "members": [{"member": "Rh(111)", "rev-vdW-DF2": 0.21, "r²SCAN+rVV10": 0.34, "optB88-vdW": 0.28, "RPBE": 0.1}, {"member": "RhAl(110)", "rev-vdW-DF2": 0.16, "r²SCAN+rVV10": 0.25, "optB88-vdW": 0.19, "RPBE": -0.01}], "agreement": {"margin": 0.05, "all methods but RPBE": {"on_each_member's_sign": {"agree": 2, "disagree": 0}, "on_each_pair's_order": {"agree": 0, "disagree": 0, "too_close_to_tell": 1}}, "all methods": {"on_each_member's_sign": {"agree": 1, "disagree": 0, "too_close_to_tell": 1}, "on_each_pair's_order": {"agree": 0, "disagree": 0, "too_close_to_tell": 1}}, "r²SCAN+rVV10 against rev-vdW-DF2": {"on_each_member's_sign": {"agree": 2, "disagree": 0}, "on_each_pair's_order": {"agree": 0, "disagree": 0, "too_close_to_tell": 1}, "mean_difference": 0.11, "mean_absolute_difference_as_percent_of_the_mean_size": 59.5, "mean_absolute_difference_in_changes_between_members_as_percent_of_their_mean_size": null}, "optB88-vdW against rev-vdW-DF2": {"on_each_member's_sign": {"agree": 2, "disagree": 0}, "on_each_pair's_order": {"agree": 0, "disagree": 0, "too_close_to_tell": 1}, "mean_difference": 0.05, "mean_absolute_difference_as_percent_of_the_mean_size": 27.0, "mean_absolute_difference_in_changes_between_members_as_percent_of_their_mean_size": null}, "RPBE against rev-vdW-DF2": {"on_each_member's_sign": {"agree": 1, "disagree": 0, "too_close_to_tell": 1}, "on_each_pair's_order": {"agree": 0, "disagree": 0, "too_close_to_tell": 1}, "mean_difference": -0.14, "mean_absolute_difference_as_percent_of_the_mean_size": 75.7, "mean_absolute_difference_in_changes_between_members_as_percent_of_their_mean_size": null}}}, {"quantity": "the barrier, as the rise from the reactants to the highest of them, the top and the products, in eV", "methods_and_checks": ["Plane-wave PAW DFT. rev-vdW-DF2 made the structures and vibrations, from starts that learned potentials proposed, and r²SCAN+rVV10, optB88-vdW and RPBE are single points on those structures. optB88-vdW is close kin to rev-vdW-DF2, so their agreement shows little, and RPBE has no dispersion, so it binds large fragments too weakly. A star marks what is adsorbed. Each fragment is alone in its cell on a clean face, where a film that grows is crowded and rough. Energies are electronic, with no zero-point energy unless they say so. Against 15 barriers of small molecules on Ru, Rh, Ir and NiAl, derived from measurements (three are those of functionals that match molecular beams, one of them RPBE), the mean absolute error was 0.41 eV (46% of the mean size) in rev-vdW-DF2, 0.50 (55%) in r²SCAN+rVV10, 0.35 (39%) in optB88-vdW and 0.16 (18%) in RPBE. On average rev-vdW-DF2 put the 7 from the gas 0.56 eV (77%) too low, the 5 splittings on the surface 0.29 eV (31%) too low and the 3 recombinations 0.28 eV (22%) too high. In rev-vdW-DF2, 29 differences between them of over 0.2 eV (0.87 on average) were 58% off, and 86% had the right sign. So rev-vdW-DF2 missed our pass mark (0.2 eV and 25%, with differences under 50% off and 85% right in sign). RPBE met it. Trends between faces are barely tested. No measured case had a halogen, a precursor or a large ligand, or was on Mo or a silicide. In all 26 whole reactions that were checked against tabulated enthalpies (of metal halides, carbonyls and RuO₄), all four methods put the way from the gaseous precursor to the film too far uphill, by a mean 1.6 to 1.9 eV a molecule (47% to 57% of the mean size). Their spread doesn't show this error, and how it's shared among the steps is unknown."], "members": [{"member": "Rh(111)", "note": "On the lowest proposed path DFT found no saddle, and its start relaxed straight to the products.", "r²SCAN+rVV10": 0.61, "optB88-vdW": 0.46, "RPBE": 0.21}, {"member": "RhAl(110)", "note": "Further bonds part past its top.", "rev-vdW-DF2": 0.46, "r²SCAN+rVV10": 0.61, "optB88-vdW": 0.39, "RPBE": 0.42}]}]}